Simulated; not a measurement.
{"formula": "MgGaAlTe3Se", "space_group": "P1", "property": "infrared spectrum", "method": {"name": "r²SCAN+rVV10, from the harmonic vibrations at Γ and the Born charges, with the response to a field in r²SCAN", "program": "dft", "known_error": "In our tests of r²SCAN on 200 measured infrared and Raman lines of 41 crystals, half of the frequencies were within 1.6% and nine in ten within 7%, soft ones worst, but no intensity was compared with a measurement."}, "notes": ["By symmetry, the optical modes are 18A, seen in both Raman and infrared spectra.", "Only a few kinds of bond are examined in naming a mode's motion, so it may also stretch others.", "The lines are at their harmonic, transverse frequencies. Stability away from Γ wasn't calculated. Intensities are areas, averaged over directions and for a mole of the formula as it's written. A relative one has the largest as 100. Only the main shares of the kinetic energy are given.", "The values leave out spin–orbit coupling.", "The remaining notes are on the crystal's structure and ground state.", "The gap in r²SCAN+rVV10 is typically 20 to 30% too narrow, by our tests.", "With spin–orbit coupling a gap in r²SCAN+rVV10 is usually too narrow, so it needn't be nearer the real one than the gap without."], "caution": "Some of these results are doubtful; see the notes after them.", "values": {"infrared_active_lines": 18, "strongest_line_cm-1": 268, "its_intensity_km_per_mol": 310, "total_intensity_km_per_mol": 1828, "highest_polar_longitudinal_frequency_cm-1": 357, "lines": [{"frequency_cm-1": 61, "symmetry": "A", "relative_intensity": 0, "raman_active": true, "kinetic_energy": "Te 77%"}, {"frequency_cm-1": 68, "symmetry": "A", "relative_intensity": 2, "raman_active": true, "kinetic_energy": "Te 67%, Se 20%"}, {"frequency_cm-1": 83, "symmetry": "A", "relative_intensity": 2, "raman_active": true, "kinetic_energy": "Te 63%, Ga 20%"}, {"frequency_cm-1": 88, "symmetry": "A", "relative_intensity": 2, "raman_active": true, "kinetic_energy": "Te 69%, Ga 16%"}, {"frequency_cm-1": 93, "symmetry": "A", "relative_intensity": 1, "raman_active": true, "kinetic_energy": "Te 52%, Se 22%, Ga 17%"}, {"frequency_cm-1": 102, "symmetry": "A", "relative_intensity": 0, "raman_active": true, "kinetic_energy": "Te 87%"}, {"frequency_cm-1": 113, "symmetry": "A", "relative_intensity": 2, "raman_active": true, "kinetic_energy": "Se 56%, Te 39%"}, {"frequency_cm-1": 141, "symmetry": "A", "relative_intensity": 0, "raman_active": true, "kinetic_energy": "Te 63%, Se 32%"}, {"frequency_cm-1": 159, "symmetry": "A", "relative_intensity": 0, "raman_active": true, "kinetic_energy": "Te 64%, Se 30%"}, {"frequency_cm-1": 201, "symmetry": "A", "relative_intensity": 39, "raman_active": true, "kinetic_energy": "Ga 66%, Te 32%"}, {"frequency_cm-1": 204, "symmetry": "A", "relative_intensity": 38, "raman_active": true, "kinetic_energy": "Ga 63%, Te 31%"}, {"frequency_cm-1": 224, "symmetry": "A", "relative_intensity": 29, "raman_active": true, "kinetic_energy": "Ga 50%, Se 35%", "motion": "stretches Ga–Se"}, {"frequency_cm-1": 238, "symmetry": "A", "relative_intensity": 85, "raman_active": true, "kinetic_energy": "Mg 80%"}, {"frequency_cm-1": 245, "symmetry": "A", "relative_intensity": 97, "raman_active": true, "kinetic_energy": "Mg 80%"}, {"frequency_cm-1": 268, "symmetry": "A", "relative_intensity": 100, "raman_active": true, "kinetic_energy": "Mg 64%, Al 16%"}, {"frequency_cm-1": 290, "symmetry": "A", "relative_intensity": 18, "raman_active": true, "kinetic_energy": "Al 66%, Mg 22%"}, {"frequency_cm-1": 323, "symmetry": "A", "relative_intensity": 87, "raman_active": true, "kinetic_energy": "Al 88%"}, {"frequency_cm-1": 341, "symmetry": "A", "relative_intensity": 85, "raman_active": true, "kinetic_energy": "Al 84%", "motion": "stretches Al–Se"}]}, "structure": {"cell": {"a": 6.045, "b": 6.12, "c": 7.111, "alpha": 115.19, "beta": 113.92, "gamma": 90.94}, "sites": [["Mg", "1a", 0, 0, 0], ["Ga", "1a", 0.4735, 0.4727, 0.9912], ["Al", "1a", 0.2389, 0.712, 0.4775], ["Te", "1a", 0.0914, 0.5681, 0.7147], ["Te", "1a", 0.5966, 0.1132, 0.7126], ["Te", "1a", 0.8517, 0.858, 0.2654], ["Se", "1a", 0.377, 0.3757, 0.2534]], "relaxed_in": "r²SCAN+rVV10", "starting_structure": "a calculated one from the Open Quantum Materials Database"}, "ground_state": {"method": "r²SCAN+rVV10", "program": "dft", "energy_above_hull_meV_per_atom": 27, "magnetic_order": "none"}, "notes_on_the_results": {"notes": ["The second strongest line, at 245 cm⁻¹, is 97% as strong as the strongest, so a small error could make them change places.", "The Born charges, as means over directions and each element's atoms, are 2.05 for Mg, 2.55 for Ga, 2.40 for Al, −1.63 for Te and −2.10 for Se. A line's dipole needn't follow from the mean Born charges, since their principal values run from −2.20 to −0.70 for Te and from −2.81 to −1.26 for Se."]}, "run_times": {"this_property": ["r²SCAN+rVV10 finite-difference Γ-point phonons with their ground state (7 atoms, 96 k-points): 75 s on 16 vCPUs (AMD EPYC).", "r²SCAN DFPT permittivity and Born charges with their ground state (7 atoms, 96 k-points, further k-points of its own for the field's response): 50 s on 16 vCPUs (AMD EPYC).", "Together these used 33 vCPU-minutes."]}}